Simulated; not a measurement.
{"formula": "AgMnF6", "space_group": "P-1", "property": "Bader charges", "method": {"name": "r²SCAN+U (U = 1.7 eV on Mn), with Bader's analysis of the density", "program": "our DFT code", "known_error": "In our tests on over 100 crystals, our DFT code's and VASP's mean charges of an element differed by 0.01 e in the median, and by about 0.3 e at most, in perchlorates, where our DFT code's match a calculation with all the electrons."}, "notes": ["A Bader charge is not an oxidation state: in a salt it's usually smaller, and in an alloy it also counts how the atoms share the space.", "Our own script averages the atoms' charges, and gives any maximum of the density on a bond between two like atoms of a non-metal or metalloid to those atoms.", "The remaining notes are on the crystal's structure and ground state.", "r²SCAN+U can choose the wrong magnetic order, or give one to a crystal that really has none."], "caution": "The crystal's structure or ground state is in some doubt; see the notes after the results.", "structure": {"cell": {"a": 4.91, "b": 5.148, "c": 5.296, "alpha": 65.93, "beta": 89.32, "gamma": 59.11}, "sites": [["Ag", "1a", 0, 0, 0], ["Mn", "1f", 0.5, 0, 0.5], ["F", "2i", 0.1194, 0.1549, 0.2704], ["F", "2i", 0.2668, 0.1631, 0.7313], ["F", "2i", 0.4484, 0.4024, 0.2884]], "relaxed_in": "r²SCAN+U (U = 1.7 eV on Mn)", "starting_structure": "a calculated one, made by putting other elements into a structure from the Materials Project or the Crystallography Open Database and relaxing it with the learned potential PET-OMat"}, "values": {"mean_charges_e": {"Ag": 1.37, "Mn": 2.27, "F": -0.61}, "mean_basin_volumes_Å3": {"Ag": 15.0, "Mn": 6.2, "F": 13.4}}, "ground_state": {"method": "r²SCAN+U", "program": "our DFT code", "energy_above_hull_meV_per_atom": 0, "magnetic_order": "ferrimagnetic"}, "notes_on_the_results": {"notes": ["The remaining notes are on the crystal's structure and ground state.", "The crystal has moments on Ag, which has no U, and in our tests on such compounds the gap in r²SCAN+U was typically a third of HSE06's."]}, "run_times": {"this_property": ["Our DFT code, r²SCAN+U single point with Bader charges (8 atoms, 384 k-points, spin-polarised): 31 s on 16 vCPUs (AMD EPYC)."]}}